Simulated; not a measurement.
{"formula": "Sr2YMnS5", "space_group": "Cmc2_1", "property": "electric field gradients and quadrupole couplings", "method": {"name": "r²SCAN", "program": "dft", "known_error": "In our tests on 74 crystals, none a known magnet or with a U, 83 quadrupole couplings lay typically 10% from the measured ones, but small ones can be far off, and in four salts with nearly degenerate d orbitals Fe's Mössbauer splittings were mostly 1.6 to 3 times too large."}, "notes": ["The gradients are for atoms at rest. Vzz is the tensor's principal value of largest size. A coupling is the size of eQVzz/h, for the isotope's tabulated quadrupole moment Q (Stone, IAEA, INDC(NDS)-0833, 2021). A site's number counts its element's sites in the structure's order.", "The gradients are those of the magnetic state, whose order, uneven filling of the orbitals or slight distortion can give a site a gradient or an asymmetry that the structure's symmetry forbids. Where it makes a site's atoms differ, the largest is given. An NQR line leaves out the hyperfine field of that order, which would split it.", "The remaining notes are on the crystal's structure and ground state.", "r²SCAN can choose the wrong magnetic order, or give one to a crystal that really has none."], "caution": "Some of these results are doubtful; see the notes after them.", "values": {"sites": {"Sr1": {"Vzz_1e21_V_per_m2": 2.16, "asymmetry": 0.12, "isotope": "87Sr", "quadrupole_coupling_size_MHz": 15.9, "highest_NQR_line_MHz": 2.65}, "Sr2": {"Vzz_1e21_V_per_m2": 3.62, "asymmetry": 0.86, "isotope": "87Sr", "quadrupole_coupling_size_MHz": 26.7, "highest_NQR_line_MHz": 4.17}, "Y": {"Vzz_1e21_V_per_m2": 2.24, "asymmetry": 0.01}, "Mn": {"Vzz_1e21_V_per_m2": 7.56, "asymmetry": 0.63, "Vzz_axis": "towards a neighbouring S", "isotope": "55Mn", "quadrupole_coupling_size_MHz": 60.3, "highest_NQR_line_MHz": 17.0}, "S1": {"Vzz_1e21_V_per_m2": -2.43, "asymmetry": 0.88, "isotope": "33S", "quadrupole_coupling_size_MHz": 4.08, "highest_NQR_line_MHz": 2.29}, "S2": {"Vzz_1e21_V_per_m2": -0.79, "asymmetry": 0.31, "isotope": "33S", "quadrupole_coupling_size_MHz": 1.33, "highest_NQR_line_MHz": 0.677}, "S3": {"Vzz_1e21_V_per_m2": 3.15, "asymmetry": 0.05, "isotope": "33S", "quadrupole_coupling_size_MHz": 5.28, "highest_NQR_line_MHz": 2.64}, "S4": {"Vzz_1e21_V_per_m2": 1.45, "asymmetry": 0.89, "isotope": "33S", "quadrupole_coupling_size_MHz": 2.43, "highest_NQR_line_MHz": 1.37}, "S5": {"Vzz_1e21_V_per_m2": 12.0, "asymmetry": 0.02, "isotope": "33S", "quadrupole_coupling_size_MHz": 20.1, "highest_NQR_line_MHz": 10.0}}}, "structure": {"cell": {"a": 4.057, "b": 17.403, "c": 12.193}, "sites": [["Sr", "4a", 0, 0.1199, 0], ["Sr", "4a", 0, 0.1245, 0.3509], ["Y", "4a", 0, 0.1998, 0.6593], ["Mn", "4a", 0, 0.4468, 0.2518], ["S", "4a", 0, 0.0324, 0.6676], ["S", "4a", 0, 0.3038, 0.0125], ["S", "4a", 0, 0.3185, 0.3159], ["S", "4a", 0, 0.3497, 0.6748], ["S", "4a", 0, 0.4993, 0.9159]], "relaxed_in": "r²SCAN", "starting_structure": "a calculated one from the Alexandria database"}, "ground_state": {"method": "r²SCAN", "program": "dft", "energy_above_hull_meV_per_atom": 60, "magnetic_order": "antiferromagnetic"}, "notes_on_the_results": {"notes": ["By Löwdin's projections, Mn's d orbitals hold 5.42 electrons, and dxy + dx²−y² − (dxz + dyz)/2 − dz² is +0.18, with z along the axis of Vzz. These counts move charge from anions to cations, so they compare only between sites with like neighbours, and to about 0.03 electron. A positive imbalance makes Vzz more positive, but uneven p orbitals, which aren't counted, often outweigh it.", "Where the asymmetry is near 1, Vzz's sign and axis say little.", "The remaining notes are on the crystal's structure and ground state.", "Against the structure on which the magnetic orders were first compared, the lowest one's relaxation strains the crystal by up to 1.3% and shifts atoms by up to 0.14 Å.", "Calculated moments can open a gap as narrow as this crystal's in one that is really a metal, as r²SCAN's do in TaSe₂, though a real gap may also be wider."]}, "run_times": {"this_property": ["r²SCAN single point with electric field gradients (36 atoms, 96 k-points, spin-polarised): 2.1 min on 16 vCPUs (AMD EPYC).", "r²SCAN single point (36 atoms, 96 k-points, spin-polarised): 2.9 min on 16 vCPUs (AMD EPYC).", "Together these used 81 vCPU-minutes."]}}